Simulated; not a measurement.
{"formula": "TiNbCu2Sn4", "space_group": "P4mm", "property": "electric field gradients and quadrupole couplings", "method": {"name": "r²SCAN", "program": "dft", "known_error": "In our tests on 74 crystals, 83 quadrupole couplings of various elements lay typically 10% from the measured ones, and within 25% four times in five, though small ones can be far off."}, "notes": ["The gradients are for atoms at rest. Vzz is the tensor's principal value of largest size. A coupling is the size of eQVzz/h, for the isotope's tabulated quadrupole moment Q (Stone, IAEA, INDC(NDS)-0833, 2021). A site's number counts its element's sites in the structure's order.", "Spin–orbit coupling is left out, which can move the gradients at and beside Sn. In our tests it moved some heavy elements' by next to nothing, and Bi's in Bi₂Se₃ by over half.", "The remaining notes are on the crystal's structure and ground state.", "r²SCAN puts grey tin, the reference for Sn, about 0.1 eV per atom too far below white tin, the metal (against the real difference in Mehl et al., arXiv:2010.07168). So a metal's formation energy can be about 0.1 eV too high for each Sn atom, as our fit to measured intermetallics also finds, with a wide scatter. That changes its energy above the hull only where elemental Sn is a competing phase."], "caution": "Some of these results are doubtful; see the notes after them.", "structure": {"cell": {"a": 4.047, "c": 9.112}, "sites": [["Ti", "1a", 0, 0, 0], ["Nb", "1b", 0.5, 0.5, 0.4827], ["Cu", "2c", 0.5, 0, 0.7455], ["Sn", "1a", 0, 0, 0.5655], ["Sn", "1b", 0.5, 0.5, 0.9247], ["Sn", "2c", 0.5, 0, 0.2409]], "relaxed_in": "r²SCAN", "starting_structure": "a calculated one from the Open Quantum Materials Database"}, "values": {"sites": {"Ti": {"Vzz_1e21_V_per_m2": -1.67, "asymmetry": 0.0, "isotope": "49Ti", "quadrupole_coupling_size_MHz": 9.98, "highest_NQR_line_MHz": 2.14}, "Nb": {"Vzz_1e21_V_per_m2": -5.18, "asymmetry": 0.0, "isotope": "93Nb", "quadrupole_coupling_size_MHz": 40.1, "highest_NQR_line_MHz": 6.68}, "Cu": {"Vzz_1e21_V_per_m2": -0.41, "asymmetry": 0.52, "Vzz_axis": "at right angles to c", "isotope": "63Cu", "quadrupole_coupling_size_MHz": 2.18, "highest_NQR_line_MHz": 1.14}, "Sn1": {"Vzz_1e21_V_per_m2": 10.9, "asymmetry": 0.0}, "Sn2": {"Vzz_1e21_V_per_m2": 14.7, "asymmetry": 0.0}, "Sn3": {"Vzz_1e21_V_per_m2": -11.0, "asymmetry": 0.01}}}, "ground_state": {"method": "r²SCAN", "program": "dft", "energy_above_hull_meV_per_atom": 71, "magnetic_order": "none"}, "notes_on_the_results": {"notes": ["By Löwdin's projections, Cu's d orbitals hold 9.75 electrons, and dxy + dx²−y² − (dxz + dyz)/2 − dz² is −0.01, with z along the axis of Vzz. These counts move charge from anions to cations, so they compare only between sites with like neighbours, and to about 0.03 electron. A positive imbalance makes Vzz more positive, but uneven p orbitals, which aren't counted, often outweigh it.", "At Ti, Nb, Sn1, Sn2 and Sn3, a coarser mesh of k-points may change the gradient by up to a quarter, or by 0.04 × 10²¹ V/m² where it is small."]}, "run_times": {"this_property": ["r²SCAN single point with electric field gradients (8 atoms, 2,700 k-points): 25 s on 16 vCPUs (AMD EPYC).", "r²SCAN single point with electric field gradients (8 atoms, 1,210 k-points): 41 s on 4 vCPUs (AMD EPYC).", "r²SCAN single point (8 atoms, 576 k-points): 29 s on 4 vCPUs (AMD EPYC).", "Together these used 11 vCPU-minutes."]}}